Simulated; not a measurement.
{"formula": "Be2Sn2As3P", "space_group": "C2", "property": "surface energy and band edges", "of": {"face": "(0 0 1)", "terminations": ["As, with Sn at 0.65 Å beneath it as cut", "Sn, with As at 0.87 Å beneath it as cut"]}, "method": {"name": "r²SCAN on a slab, with HSE06 for the band edges that are marked so", "program": "dft", "known_error": "In our tests on ten faces, ionisation energies were on average 0.4 eV off in HSE06 and 0.8 in r²SCAN, and up to 1.1 and 1.7 too low (MgO), and seven faces' affinities 0.3 and 0.4 eV off on average, and up to 0.9 and 1.2; the surface energy is untested."}, "notes": ["The band edges given are the crystal's own.", "The surface stress is rough: in our test on one face of a metal, it went from 0.8 to 1.9 N/m with the mesh and the thickness.", "The cut breaks 8.6 Sn–As (2.61 to 2.62 Å) and 2.9 Be–As (2.29 Å) bonds per nm², for the two new faces together.", "The slab's two sides differ, so its energy and stress are their means, and any pair of numbers is in the order of the terminations.", "The slab is bare and stoichiometric. A learned potential (PET-OMat) chose its cut and starting positions, from which r²SCAN relaxed it, with its middle held. A reconstruction may have been missed.", "The values leave out spin–orbit coupling."], "caution": "Some of these results are doubtful; see the notes after them.", "values": {"mean_surface_energy_J_per_m2": 1.17, "ionisation_energy_eV": [4.79, 5.0], "electron_affinity_eV": [3.79, 4.01], "ionisation_energy_hse06_eV": [4.86, 5.23], "electron_affinity_hse06_eV": [3.49, 3.87], "work_function_eV": [4.63, 4.85], "mean_tensile_surface_stress_averaged_over_directions_N_per_m": 1.5, "outer_atoms_move_out_from_slab_middle_A": [{"As": -0.24}, {"Sn": -0.28}]}, "structure": {"cell": {"a": 12.473, "b": 5.562, "c": 5.561, "beta": 116.28}, "sites": [["Be", "4c", 0.1214, 0, 0.3804], ["Sn", "4c", 0.1241, 0.4876, 0.87], ["As", "2a", 0, 0.7955, 0], ["As", "4c", 0.2499, 0.7439, 0.6952], ["P", "2b", 0, 0.1954, 0.5]], "relaxed_in": "r²SCAN", "starting_structure": "a calculated one from the Open Quantum Materials Database", "slab": {"atoms": 40, "thickness_A": 24.9, "surface_cell": {"a": 5.56, "b": 6.83, "gamma": 66.0}}}, "ground_state": {"method": "r²SCAN", "program": "dft", "energy_above_hull_meV_per_atom": 3, "magnetic_order": "none"}, "notes_on_the_results": {"notes": ["Relaxing forms new As–As bonds of 2.52 Å.", "It moves As atoms by up to 1.2 Å, so the values are of a face that has rearranged, and may no longer end as it was cut.", "The slab has no gap, because its faces have states of their own or charge passes between them. Moments or a larger reconstruction could open a gap and lower the energy.", "HSE06 was run on a mesh that is coarse for a slab with no gap, so its band edges are less sure.", "Another cut of this face gives 0.98 J/m².", "Another cut of this face gives 1.05 J/m².", "The remaining notes are on the crystal's structure and ground state.", "At its size, the gap in r²SCAN is typically 20 to 40% too narrow, by our tests, and can be under half the real one."]}, "run_times": {"this_property": ["The learned potential PET-OMat, first guess at the structure, which DFT may not use (8 atoms): 14 s on 4 vCPUs (AMD EPYC).", "The learned potential PET-OMat, screening and relaxations of candidate slabs, 4 runs (at most 128 atoms): from 44 s (1 face) to 4.0 min (15 faces) on 16 vCPUs (Intel Xeon), summing to 6.7 min.", "r²SCAN single point, 29 runs: from 13 s (24 atoms, 12 k-points, cell with vacuum) to 2.4 min (40 atoms, 80 k-points, cell with vacuum) on 16 vCPUs (AMD EPYC), summing to 28 min.", "r²SCAN single point, 5 runs: from 28 s (8 atoms, 225 k-points) to 39 s (24 atoms, 9 k-points, cell with vacuum) on 4 vCPUs (AMD EPYC), summing to 2.7 min.", "r²SCAN relaxation in a fixed cell, 13 runs (cell with vacuum): from 37 s (24 atoms, 16 k-points, 4 steps) to 2.2 min (40 atoms, 42 k-points, 7 steps) on 16 vCPUs (AMD EPYC), summing to 15 min.", "r²SCAN single point with band energies, 5 runs (cell with vacuum): from 73 s (40 atoms, 25 k-points, bands at 20 k-points) to 3.5 min (80 atoms, 18 k-points, bands at 18 k-points) on 16 vCPUs (AMD EPYC), summing to 12 min.", "r²SCAN single point with band energies, 2 runs (8 atoms, bands at 1 k-point): 13 s (135 k-points) and 16 s (5×5×5 k-mesh) on 4 vCPUs (AMD EPYC).", "HSE06 single point with band energies (8 atoms, 5×5×5 k-mesh, bands at 3 k-points): 44 s on 16 vCPUs (AMD EPYC).", "HSE06 single point, 6 runs (cell with vacuum): from 4.1 min (24 atoms, 9 k-points) to 2.3 h (48 atoms, 6 k-points) on 16 vCPUs (AMD EPYC), summing to 6.4 h.", "Together these used 119 vCPU-hours.", "These runs were for 7 cuts of its faces together."]}}